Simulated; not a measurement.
{"formula": "Nb2RhPt", "space_group": "I4/mmm", "property": "relaxed structure and formation energy", "method": {"name": "r²SCAN", "program": "dft", "known_error": "On alloys and other crystals with few anions or none in our tests, it missed measured formation enthalpies by 0.05 eV per atom and volumes by 1.5% on average. Its competing phases and elements may have used one too. Put on one zero, their energies agreed within 0.13 meV per atom in nine of ten, but about one magnetic run in fifty ended in another state."}, "notes": ["A learned potential took the relaxation's first steps, and DFT finished it. No distortion of lower symmetry was looked for, except any that an order of spins or orbitals brings, so the crystal may be unstable against one.", "The values with spin–orbit coupling rest on a further run, with no atom moved. All the others leave it out.", "The hull is built from a list of measured and predicted phases of these elements, in the same method. Most of those were relaxed by a learned potential and then loosely by DFT, which in a few left the potential's cell as it was.", "In our tests the cohesive energies of 22 transition metals missed by 0.4 eV per atom on average, and a compound carries its elements' errors in proportion.", "The states at the Fermi level are averaged over about 0.1 eV.", "The formation energy is relative to bcc Nb, fcc Rh and fcc Pt."], "caution": "Some of these results are doubtful; see the notes after them.", "structure": {"cell": {"a": 3.987, "c": 7.99}, "sites": [["Nb", "4d", 0, 0.5, 0.25], ["Rh", "2a", 0, 0, 0], ["Pt", "2b", 0, 0, 0.5]], "relaxed_in": "r²SCAN", "before_relaxation": {"source": "a calculated one from the Alexandria database", "space_group": "I4/mmm", "cell": {"a": 4.023, "c": 8.029}, "sites": [["Nb", "4d", 0, 0.5, 0.25], ["Rh", "2a", 0, 0, 0], ["Pt", "2b", 0, 0, 0.5]]}}, "values": {"formation_energy_eV_per_atom": -0.609, "energy_above_hull_meV_per_atom": 0, "cohesive_energy_eV_per_atom": 6.6, "band_gap_eV": 0.0, "states_at_fermi_level_per_eV_per_atom": 0.72, "unenhanced_sommerfeld_coefficient_mJ_per_K2_per_mol_of_atoms": 1.69, "density_g_per_cm3": 12.65, "volume_Å3_per_atom": 15.88, "magnetic_order": "none", "formation_energy_with_spin_orbit_eV_per_atom": -0.607, "band_gap_with_spin_orbit_eV": 0.0, "states_at_fermi_level_with_spin_orbit_per_eV_per_atom": 0.72, "dimensions_of_bonding": 3, "is_polar": false, "nearest_neighbours_Å": {"Nb–Nb": 2.82, "Rh–Pt": 2.82}, "neighbours": {"Nb": "4 Nb at 2.82 Å, 4 Rh at 2.82 Å and 4 Pt at 2.82 Å [cuboctahedron]", "Rh": "4 Pt at 2.82 Å and 8 Nb at 2.82 Å [cuboctahedron]", "Pt": "4 Rh at 2.82 Å and 8 Nb at 2.82 Å [cuboctahedron]"}, "shortest_distances_of_other_pairs_Å": {"Rh–Rh": 3.99, "Pt–Pt": 3.99}, "lowest_mixture_of_other_formulas": [{"formula": "Nb4RhPt3", "space_group": "C2/m", "share_of_atoms": 0.667, "formation_energy_eV_per_atom": -0.665, "structure_is_from": "OQMD"}, {"formula": "Nb2Rh", "space_group": "P4_2/mnm", "share_of_atoms": 0.2, "formation_energy_eV_per_atom": -0.365, "structure_is_from": "Alexandria"}, {"formula": "NbRh3", "space_group": "P6_3/mmc", "share_of_atoms": 0.133, "formation_energy_eV_per_atom": -0.582, "structure_is_from": "the Materials Project"}], "energy_above_that_mixture_meV_per_atom": -15}, "notes_on_the_results": {"notes": ["Another structure of this formula, one from Alexandria in space group P4/mmm, lies 1 meV per atom below the crystal, which counts as a tie, and has nearly the same volume.", "The relaxed crystal is itself among the listed phases, one from Alexandria.", "No lower state came from starting with parallel or opposed spins."]}, "run_times": {"relaxation_and_ground_state": ["The learned potential PET-MAD, first guess at the structure, which DFT may not use (4 atoms): 9 s on 4 vCPUs (AMD EPYC).", "r²SCAN single point, 15 runs: from 5 s (4 atoms, 600 k-points, light settings) to 16 s (8 atoms, 300 k-points, spin-polarised, light settings) on 4 vCPUs (AMD EPYC), summing to 2.2 min.", "r²SCAN relaxation (4 atoms, 600 k-points, 5 steps): 9 s on 4 vCPUs (AMD EPYC).", "r²SCAN relaxation (4 atoms, 3,456 k-points, 5 steps): 15 s on 16 vCPUs (AMD EPYC).", "r²SCAN single point with band energies (4 atoms, 800 k-points, bands at 301 k-points): 11 s on 4 vCPUs (AMD EPYC).", "r²SCAN single point with density of states (4 atoms, 2,000 k-points): 9 s on 4 vCPUs (AMD EPYC).", "r²SCAN+SOC single point with density of states (4 atoms, 2,000 k-points): 14 s on 16 vCPUs (AMD EPYC).", "Together these used 19 vCPU-minutes."]}}